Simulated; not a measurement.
{"formula": "Eu3Ta2N6", "space_group": "I4/mmm", "property": "electric field gradients and quadrupole couplings", "method": {"name": "r²SCAN", "program": "dft", "known_error": "In our tests on 74 crystals, none a known magnet or with a U, 83 quadrupole couplings lay typically 10% from the measured ones, but small ones can be far off, and in four salts with nearly degenerate d orbitals Fe's Mössbauer splittings were mostly 1.6 to 3 times too large."}, "notes": ["The gradients are for atoms at rest. Vzz is the tensor's principal value of largest size. A coupling is the size of eQVzz/h, for the isotope's tabulated quadrupole moment Q (Stone, IAEA, INDC(NDS)-0833, 2021). A site's number counts its element's sites in the structure's order.", "Spin–orbit coupling is left out, which can move the gradients at and beside Eu and Ta. In our tests it moved some heavy elements' by next to nothing, and Bi's in Bi₂Se₃ by over half.", "The gradients are those of the magnetic state, whose order, uneven filling of the orbitals or slight distortion can give a site a gradient or an asymmetry that the structure's symmetry forbids. Where it makes a site's atoms differ, the largest is given. An NQR line leaves out the hyperfine field of that order, which would split it.", "The remaining notes are on the crystal's structure and ground state.", "r²SCAN can make the volume of a compound of divalent Eu 5% too small.", "r²SCAN can choose the wrong magnetic order in a metal."], "caution": "Some of these results are doubtful; see the notes after them.", "structure": {"cell": {"a": 3.99, "c": 20.049}, "sites": [["Eu", "2a", 0, 0, 0], ["Eu", "4e", 0, 0, 0.1835], ["Ta", "4e", 0, 0, 0.3986], ["N", "4e", 0, 0, 0.3038], ["N", "8g", 0, 0.5, 0.0799]], "relaxed_in": "r²SCAN", "starting_structure": "a guess, made by putting other elements into another crystal's structure, and relaxing or resizing it with learned potentials"}, "values": {"sites": {"Eu1": {"Vzz_1e21_V_per_m2": null}, "Eu2": {"Vzz_1e21_V_per_m2": null}, "Ta": {"Vzz_1e21_V_per_m2": 40.3, "asymmetry": 0.0, "isotope": "181Ta", "quadrupole_coupling_size_MHz": 3086, "highest_NQR_line_MHz": 661}, "N1": {"Vzz_1e21_V_per_m2": -3.1, "asymmetry": 0.0, "Vzz_axis": "along c (towards a neighbouring Ta)", "isotope": "14N", "quadrupole_coupling_size_MHz": 1.53, "highest_NQR_line_MHz": 1.15}, "N2": {"Vzz_1e21_V_per_m2": -1.81, "asymmetry": 0.58, "Vzz_axis": "at right angles to c", "isotope": "14N", "quadrupole_coupling_size_MHz": 0.895, "highest_NQR_line_MHz": 0.802}}}, "ground_state": {"method": "r²SCAN", "program": "dft", "energy_above_hull_meV_per_atom": 0, "magnetic_order": "ferromagnetic"}, "notes_on_the_results": {"notes": ["In 10²¹ V/m², Vzz comes out as −5.83 (asymmetry 0.00) at Eu1 and −12.9 (asymmetry 0.00) at Eu2. That isn't given as a value, since the f shell isn't half full, and this calculation can't be relied on for which of its orbitals are filled.", "By Löwdin's projections, N1's p orbital along the axis of Vzz holds 1.39 electrons, and the two across it 1.36 each on average; N2's p orbital along the axis of Vzz holds 1.42 electrons, and the two across it 1.38 each on average. These counts move charge from anions to cations, so they compare only between sites with like neighbours, and to about 0.03 electron. In our tests an imbalance of under 0.2 electron followed the gradient poorly.", "At Ta, a coarser mesh of k-points may change the gradient by up to a quarter, or by 0.04 × 10²¹ V/m² where it is small.", "The remaining notes are on the crystal's structure and ground state.", "Its Eu has a moment of about 6 μB, which marks it as trivalent, or nearly so. The real trivalent ion has no moment in its ground state, since its orbital moment, which is left out here, cancels its spin. r²SCAN also puts its one empty majority-spin 4f level at or just above the Fermi level, which closes any real gap or makes it far too narrow.", "r²SCAN puts europium's filled 4f states too high, which often closes a gap, and then makes its magnetic order unreliable. In that functional the crystal's electrons nearly fill whole bands, so the real one may well be a semiconductor.", "Spin–orbit coupling takes the ground state's density of states at the Fermi level from 0.71 to 0.87 per eV per atom. So large a change may come from a sharp peak, and is then unreliable."]}, "run_times": {"this_property": ["r²SCAN single point with electric field gradients, 2 runs (11 atoms, spin-polarised): 2.5 min (675 k-points) and 3.9 min (1,152 k-points) on 16 vCPUs (Intel Xeon).", "r²SCAN single point (11 atoms, 1,152 k-points, spin-polarised): 4.0 min on 16 vCPUs (Intel Xeon).", "Together these used 2.8 vCPU-hours."]}}